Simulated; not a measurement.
{"formula": "RbK2RhCl6", "space_group": "Pmmn", "property": "Bader charges", "method": {"name": "r²SCAN+rVV10, with Bader's analysis of the density", "program": "our DFT code", "known_error": "In our tests on over 100 crystals, our DFT code's and VASP's mean charges of an element differed by 0.01 e in the median, and by about 0.3 e at most, in perchlorates, where our DFT code's match a calculation with all the electrons."}, "notes": ["A Bader charge is not an oxidation state: in a salt it's usually smaller, and in an alloy it also counts how the atoms share the space.", "Our own script averages the atoms' charges, and gives any maximum of the density on a bond between two like atoms of a non-metal or metalloid to those atoms.", "The remaining notes are on the crystal's structure and ground state.", "In our tests on compounds of Rh, Ir, Pd, Pt or Au with oxygen or a halogen, the gap in r²SCAN+rVV10 was typically 30 to 50% narrower than HSE06's, which may itself be too wide."], "values": {"mean_charges_e": {"Rb": 0.87, "K": 0.88, "Rh": 1.04, "Cl": -0.61}, "mean_basin_volumes_Å3": {"Rb": 27.4, "K": 21.6, "Rh": 13.1, "Cl": 30.7}}, "structure": {"origin_choice": 2, "cell": {"a": 6.871, "b": 10.473, "c": 8.598}, "sites": [["Rb", "2a", 0.25, 0.25, 0.1723], ["K", "4e", 0.25, 0.0465, 0.6663], ["Rh", "2b", 0.25, 0.75, 0.3197], ["Cl", "4e", 0.25, 0.5261, 0.3176], ["Cl", "4f", 0.5066, 0.25, 0.8709], ["Cl", "4f", 0.5139, 0.25, 0.4815]], "relaxed_in": "r²SCAN+rVV10", "starting_structure": "a calculated one from the Alexandria database"}, "ground_state": {"method": "r²SCAN+rVV10", "program": "our DFT code", "energy_above_hull_meV_per_atom": 66, "magnetic_order": "none"}, "notes_on_the_results": {"notes": ["The basins leave out 13% of the cell, where the density is under 0.001 electrons per bohr³."]}, "run_times": {"this_property": ["Our DFT code, r²SCAN+rVV10 single point with Bader charges (20 atoms, 72 k-points): 21 s on 16 vCPUs (Intel Xeon)."]}}